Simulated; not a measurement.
{"formula": "SrLa2ZrO6", "space_group": "R3", "property": "band gap under pressure", "method": {"name": "r²SCAN, from cells of slightly less and more volume with the shape and atoms relaxed, at 0 K", "program": "dft", "known_error": "In our tests of r²SCAN on nine mostly stiff crystals without moments, the gap's dE/d ln V was on average 1.0 eV from the measured one and its dE/dP 7 meV per GPa, though a soft crystal's error per GPa can be many times that."}, "notes": ["The remaining notes are on the crystal's structure and ground state.", "The gap in r²SCAN is typically 20 to 30% too narrow, by our tests."], "values": {"gap_slope_with_pressure_meV_per_GPa": 13.9, "gap_slope_with_log_volume_eV": -1.41, "least_direct_gap_slope_with_log_volume_eV": -1.35, "hydrostatic_bulk_modulus_GPa": 101}, "structure": {"cell": {"a": 6.034, "c": 15.243}, "sites": [["Sr", "3a", 0, 0, 0], ["La", "3a", 0, 0, 0.2278], ["La", "3a", 0, 0, 0.7289], ["Zr", "3a", 0, 0, 0.5096], ["O", "9b", 0.0511, 0.3382, 0.1136], ["O", "9b", 0.0652, 0.6646, 0.271]], "relaxed_in": "r²SCAN", "starting_structure": "a calculated one from the Alexandria database"}, "ground_state": {"method": "r²SCAN", "program": "dft", "energy_above_hull_meV_per_atom": 67, "band_gap_eV": 4.71, "magnetic_order": "none"}, "notes_on_the_results": {"notes": ["With 2% less and more volume (steps of 0.02 in ln V), and the shape and atoms relaxed, the pressure changes by +2.08 and −1.97 GPa, which is a bulk modulus of 101 GPa. Each 1% of volume changes a by 0.17% and c by 0.66%.", "The r²SCAN gap changes by +29 meV when squeezed and by −28 meV when stretched, so dE/d ln V is −1.41 eV and dE/dP is 13.9 meV per GPa.", "The least direct gap changes by +26 meV when squeezed and by −28 meV when stretched, so its dE/d ln V is −1.35 eV and its dE/dP is 13.3 meV per GPa."]}, "run_times": {"this_property": ["r²SCAN relaxation in a fixed cell, 5 runs (10 atoms, 6×6×6 k-mesh): from 10 s (3 steps) to 17 s (6 steps) on 16 vCPUs (AMD EPYC), summing to 64 s.", "r²SCAN single point with band energies, 3 runs (10 atoms, 4×4×4 k-mesh, bands at 46 k-points): 13 to 15 s each on 4 vCPUs (AMD EPYC), summing to 42 s.", "Together these used 20 vCPU-minutes."]}}